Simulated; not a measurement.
{"formula": "MgMoN2", "space_group": "P6_3/mmc", "property": "point defect", "of": {"defect": "interstitial N"}, "method": {"name": "HSE06 supercell at one k-point, with the atoms held where r²SCAN left them after a search in PBEsol, and corrected for its size", "program": "VASP 6.6.1, with our DFT code for the band gap and the permittivities, and pydefect 0.10.1 for the correction", "known_error": "This sort of defect wasn't checked systematically, but donors' levels deeper than 0.1 eV were 0.3 eV from measured ones on average, and anion vacancies' 0.5 eV."}, "notes": ["Charges from +1 to −3 were calculated, in a supercell of 96 atoms whose images lie 10.1 Å apart. There, at one mean-value k-point, away from Γ, VASP relaxed 18 defect structures with PBEsol, and then, with r²SCAN, the best at each charge that the defect held. A relaxation stops, often at its first step in the second functional, once it is predicted to gain under 4 meV more in the first or 8 meV in the second, and that gain is counted. One that runs out of steps may have up to 50 meV left. The size correction (after Kumagai and Oba) uses a static permittivity of 11.0 to 17.3 by axis.", "Only its likeliest places were calculated, so a lower one may have been missed. Only the nearest neighbours are listed, so longer bonds may be left out."], "caution": "Some of these results are doubtful; see the notes after them.", "values": {"host_band_gap_eV": 1.24, "stable_charges": null, "transition_levels": [{"charges": "+1/-1", "above_valence_band_eV": null, "below_conduction_band_eV": null}]}, "structure": {"cell": {"a": 2.909, "c": 10.527}, "sites": [["Mg", "2a", 0, 0, 0], ["Mo", "2c", "1/3", "2/3", 0.25], ["N", "4f", "1/3", "2/3", 0.6275]], "relaxed_in": "r²SCAN", "starting_structure": "a measured one from the Crystallography Open Database"}, "ground_state": {"method": "r²SCAN", "program": "our DFT code", "energy_above_hull_meV_per_atom": 0, "magnetic_order": "none"}, "notes_on_the_results": {"notes": ["VASP then ran HSE06 on three of the defect's structures and on the perfect cell, with the atoms held. Those are the states that were stable in r²SCAN or might become so, and the hybrid hasn't tested any other charge. The valence-band top is the perfect cell's highest level, moved by r²SCAN's step from its k-point to the true top, and the gap of 1.2 eV is HSE06's by our DFT code.", "The study in r²SCAN has these doubts. At a charge of +1, but for the move of the valence-band top to HSE06's, holes are bound hardly more deeply than in the perfect crystal, if at all, and may lie on the host. So that charge isn't counted. Whether a charge more positive than −1 is stable isn't known, since that turns on an energy that this method can't give. The hybrid ran only on its structures, so a level beside a charge of +1 isn't settled here either.", "As the Fermi level rises through the gap, the defect's charge seems to go from +1 to −1. (+1/−1) isn't settled, and came out 0.15 eV above the valence-band top and 1.10 eV below the conduction-band bottom. It takes more than one electron at once (negative U), and there the charge 0 lies 0.12 eV higher by a hydrogen-like estimate.", "Counting from the valence-band top, the study from r²SCAN's energies, in the same gap, has (+1/−1) at 0.14 eV. Not all of that study's levels are settled.", "At a charge of −1, it has 1 N at 1.30 Å. At a charge of +1, it has 1 N at 1.31 Å.", "At a charge of +1, HSE06 leaves a force of 1.6 eV/Å, net of any in the perfect cell, on an atom, so that state might gain up to some tenths of an eV by relaxing.", "The remaining notes are on the crystal's structure and ground state.", "At its size, the gap in r²SCAN is typically 20 to 40% too narrow, by our tests, and can be under half the real one."]}, "run_times": {"this_property": ["Our DFT code, r²SCAN single point (8 atoms, 192 k-points): 4 s on 4 vCPUs (AMD EPYC).", "Our DFT code, HSE06 single point with band energies (8 atoms, 243 k-points, bands at 1 k-point): 13 s on 16 vCPUs (AMD EPYC).", "Our DFT code, HSE06 single point (8 atoms, 243 k-points): 11 s on 16 vCPUs (AMD EPYC).", "Our DFT code, r²SCAN single point with band energies (8 atoms, 300 k-points, bands at 4 k-points): 5 s on 4 vCPUs (AMD EPYC).", "Our DFT code, r²SCAN DFPT Γ-point phonons, permittivity and Born charges with their ground state (8 atoms, 243 k-points, 243-point k-mesh for the density and further k-points of its own for the field's response): 12 s on 16 vCPUs (AMD EPYC).", "pydefect, finite-size charge corrections, 25 runs: 2 to 3 s each on 4 vCPUs, summing to 55 s.", "Its runs, timed or not, include those on the perfect crystal, and the semilocal search for the defect's structures."]}}